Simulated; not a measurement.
{"formula": "NbTe2", "space_group": "P6_3/mmc", "property": "band gap", "method": {"name": "HSE06, without phonons or spin–orbit coupling", "program": "our DFT code", "known_error": "In our tests HSE06 left no gap in two magnets that are measured to have one of about 1 eV or more."}, "notes": ["The calculation keeps the crystal's symmetry, so it could miss a gap that needs orbitals or charges to order, or atoms to pair.", "Spin–orbit coupling, which is left out, can open a gap in a partly filled 4d or 5d shell.", "An atomic sphere holds only a third to three quarters of a 4d or 5d ion's spin.", "The remaining notes are on the crystal's structure and ground state.", "r²SCAN+rVV10 can give a metal moments that are too large, or that the real one lacks, and can choose the wrong order."], "caution": "The crystal's structure or ground state is in some doubt; see the notes after the results.", "structure": {"cell": {"a": 3.712, "c": 13.801}, "sites": [["Nb", "2b", 0, 0, 0.25], ["Te", "4f", "1/3", "2/3", 0.1185]], "relaxed_in": "r²SCAN+rVV10", "starting_structure": "a guess, made by putting other elements into a known structure and scaling its cell"}, "values": {"band_gap_eV": 0.0, "sizes_of_the_largest_moments_within_atomic_spheres_μB": {"Nb": 0.69}}, "measured": ["Measured on NbTe2 (C2/m): band gap 0 eV (a metal, no gap).", "Measured on NbTe2 (phase not stated): band gap 0 eV (metallic, no gap)."], "ground_state": {"method": "r²SCAN+rVV10", "program": "our DFT code", "energy_above_hull_meV_per_atom": 0, "band_gap_eV": 0.0, "band_gap_with_spin_orbit_eV": 0.0, "magnetic_order": "antiferromagnetic", "kind_of_order_is_decided_in_this_method": false}, "repeats": [{"of": "relaxation and ground state", "report": ["VASP relaxed NbTe₂ again in r²SCAN+rVV10, from our DFT code's structure but with its own starting spins, with VASP's own PAW files and energies of the elements. Our DFT code's values are in brackets.", "It has space group P6_3/mmc, with a = 3.717 Å (3.712 Å), c = 13.851 Å (13.801 Å), and no atom shifted by more than 0.005 Å within the cell.", "Formation energy: −0.541 eV per atom (−0.543).", "Volume: 27.61 Å³ per atom (27.45).", "Gap in r²SCAN+rVV10: 0.00 eV (0.00).", "Net moment: 0.00 μB per formula unit (0.00).", "Largest site moment: 0.60 μB (0.59).", "Magnetism: undecided, since the lowest states are too close to rank with confidence. One has a net moment of 0.9 μB per formula unit, and the results here are for another, which is antiferromagnetic, with no net moment. Spins are parallel out to 6.44 Å, and opposed in all of the Nb–Nb pairs at 6.93 Å and in none at 7.43 Å. The spins form alternating (001) layers, 6.9 Å apart. The moments within atomic spheres, whose radii are about 0.4 of each atom's shortest bond and so grow with it, are Nb ±0.60 μB.", "This is the lowest state found from ten collinear starts. On the structure relaxed from parallel spins, rougher runs with fewer k-points give the states these energies in meV per Nb, by the share of Nb–Nb pairs that are opposed: none at 3.72 Å and half at 6.86 Å, −0.1; this order (none at 3.72 Å and all at 6.86 Å), 0.0; parallel, 0; 1/3 at 3.72 Å and half at 6.86 Å (0.2 to 0.5 μB on Nb), +4.0. With each relaxed and with the full k-points, this state lies 1.0 meV per Nb below parallel spins. The order that is lowest in the list has no final run to set against this one, so the pattern of the opposed spins is in doubt. The list leaves out the state without moments, which lies at +32.", "The gap in HSE06 hasn't been repeated, since VASP can't start from the orbitals that the ground state's state needed."], "run_times": {"this_calculation": ["The learned potential PET-OMat, finite-difference Hessian to precondition DFT's relaxation, 3 runs (6 atoms): 8 to 10 s each on 4 vCPUs, summing to 26 s."]}}, {"of": "a hybrid functional", "report": ["HSE06 couldn't be repeated in VASP. VASP can't start from the orbitals that this state needs."]}], "notes_on_the_results": {"notes": ["The remaining notes are on the crystal's structure and ground state.", "The magnetic order is undecided, since the lowest states are too close to rank with confidence."]}, "run_times": {"this_property": ["Our DFT code, HSE06 single point with band energies, with its SCF unconverged, 2 runs (6 atoms, 128 k-points, bands at 5 k-points, spin-polarised): 41 to 75 s each on 16 vCPUs (AMD EPYC).", "Our DFT code, PBEsol+U single point, 4 runs (6 atoms, 32 k-points, spin-polarised): 7 to 12 s each on 4 vCPUs (AMD EPYC), summing to 41 s.", "Our DFT code, PBEsol+U search for the lowest filling of the orbitals (6 atoms, 32 k-points, spin-polarised, light settings): 10 s on 4 vCPUs (AMD EPYC).", "Our DFT code, HSE06 single point with band energies (6 atoms, 128 k-points, bands at 5 k-points, spin-polarised): 2.5 min on 16 vCPUs (AMD EPYC).", "Together these used 74 vCPU-minutes."]}}